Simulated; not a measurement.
{"formula": "LaPdAl3", "space_group": "I4mm", "property": "pair of antisites", "of": {"defect": "Al and Pd on each other's sites", "charge": 0}, "method": {"name": "r²SCAN supercell, relaxed in a fixed cell", "program": "dft", "known_error": "It wasn't checked against measurement; in our tests larger cells changed it by up to 0.52 eV, and may change it by more where the two atoms aren't neighbours or leave their sites."}, "notes": ["Two nearby atoms of unlike elements, from among Al, La and Pd, were exchanged in a supercell of 50 atoms that repeats every 9.7 Å, and all atoms were relaxed in the fixed cell.", "An element's sites are numbered in the order in which the structure lists them."], "values": {"energy_to_exchange_two_nearby_atoms_eV": 0.11}, "structure": {"cell": {"a": 4.352, "c": 10.799}, "sites": [["La", "2a", 0, 0, 0], ["Pd", "2a", 0, 0, 0.3594], ["Al", "2a", 0, 0, 0.5904], ["Al", "4b", 0, 0.5, 0.244]], "relaxed_in": "r²SCAN", "starting_structure": "a calculated one from the Alexandria database"}, "ground_state": {"method": "r²SCAN", "program": "dft", "energy_above_hull_meV_per_atom": 0, "magnetic_order": "none"}, "notes_on_the_results": {"notes": ["The cheapest pair that stays exchanged is Al1–Pd (2.49 Å), whose exchange takes 0.11 eV.", "The mean distance to the atoms that were nearest to each site goes from 2.69 to 2.54 Å with Pd on Al1's site (5 Al) and from 2.50 to 2.66 Å with Al on Pd's site (1 Pd and 4 Al, which end at 2.49 to 2.70 Å).", "A learned potential (PET-OMat) gave DFT its first guesses, and found no other low minimum by pushing the atoms around this pair, leaving aside any in which it goes back. Also relaxed: Al2–Pd (2.51 Å), 0.78 eV higher. That comparison is only on the relaxation's coarser k-points. La–Pd (3.43 Å) doesn't count, since on relaxing one of the two atoms goes back to its own site. Further pairs were relaxed only with that potential, which puts Al1–La (3.23 Å), Al2–La (3.52 Å), La–Pd (3.88 Å) and Al2–La (3.42 Å) higher, though it can misrank them."]}, "run_times": {"this_property": ["The learned potential PET-OMat, relaxations of a supercell with an antisite pair (50 atoms, 7 defect positions): 39 s on 16 vCPUs (AMD EPYC).", "r²SCAN relaxation in a fixed cell, 4 runs (50 atoms, 18 k-points): from 46 s (4 steps) to 4.9 min (19 steps) on 16 vCPUs (Intel Xeon), summing to 7.6 min.", "r²SCAN single point, 8 runs: from 28 s (5 atoms, 1,440 k-points) to 5.9 min (50 atoms, 144 k-points) on 16 vCPUs (Intel Xeon), summing to 14 min.", "r²SCAN single point (5 atoms, 180 k-points): 16 s on 4 vCPUs (Intel Xeon).", "Together these used 6.0 vCPU-hours.", "Its runs, timed or not, include those on the perfect crystal."]}}